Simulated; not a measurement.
{"formula": "ScHfCoCu", "space_group": "F-43m", "property": "plasma frequency and Fermi velocity", "method": {"name": "r²SCAN", "program": "The DFT code and BoltzTraP2 26.3.1", "known_error": "In our tests on 28 metals, its plasma frequencies missed the measured ones by 13% in the median and were mostly too high, most of all in the magnets Fe and FeSn, at 1.7 and 2.6 times the measured."}, "notes": ["BoltzTraP2 interpolated the bands from 256 irreducible k-points. The sums over the Fermi surface are at 300 K, without spin–orbit coupling. The plasma frequency is Drude's, unscreened. All electrons are taken to have one mean free path λ, which isn't calculated. Correlations that make electrons heavier are left out.", "These are the figures of the magnetic order that is given, and can change much with that order.", "The remaining notes are on the crystal's structure and ground state.", "r²SCAN puts the magnetic metals Cr, Fe and Co too low in energy beside many of their compounds, so one that has been made can seem unstable, most of all where that element is among its competing phases.", "r²SCAN can give a metal moments that are too large, or that the real one lacks, and can choose the wrong order."], "structure": {"cell": {"a": 6.378}, "sites": [["Sc", "4a", 0, 0, 0], ["Hf", "4b", 0.5, 0.5, 0.5], ["Co", "4c", 0.25, 0.25, 0.25], ["Cu", "4d", 0.75, 0.75, 0.75]], "relaxed_in": "r²SCAN", "starting_structure": "a calculated one from the Alexandria database"}, "values": {"plasma_frequency_eV": 4.59, "rms_fermi_velocity_1e5_m_per_s": 5.0, "resistivity_times_mean_free_path_1e-16_ohm_m2": 12.1, "spin_polarisation_of_current_percent": 42}, "ground_state": {"method": "r²SCAN", "program": "dft", "energy_above_hull_meV_per_atom": 90, "magnetic_order": "ferromagnetic"}, "notes_on_the_results": {"notes": ["The mean plasma frequency is 3.87 eV for the majority spin and 2.47 eV for the minority spin, which add in squares. In these sums the two spins have 0.29 and 0.23 states per eV and atom, with root-mean-square velocities of 5.64 and 4.04 × 10⁵ m/s. With one relaxation time, the current's spin polarisation is 42%, in favour of the majority spin."]}, "run_times": {"this_property": ["r²SCAN single point with band energies, 3 runs (4 atoms, 15×15×15 k-mesh, spin-polarised): from 31 s (bands at 47 k-points) to 37 s (bands at 120 k-points) on 4 vCPUs (AMD EPYC), summing to 1.7 min.", "r²SCAN single point with band energies, 2 runs (4 atoms, 15×15×15 k-mesh, bands at 320 k-points, spin-polarised): 16 to 19 s each on 16 vCPUs (AMD EPYC).", "BoltzTraP2, band interpolation and Boltzmann transport, 3 runs (4 atoms): from 9 s (7 bands, 47 irreducible k-points) to 10 s (7 bands, 256 irreducible k-points) on 4 vCPUs (AMD EPYC), summing to 29 s.", "Together these used 18 vCPU-minutes."]}}